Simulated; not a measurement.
{"material": "amorphous La₃₈Ti₃₃Hf₂₉ oxide", "nominal_atomic_percent": {"Hf": 10.32, "La": 13.52, "O": 64.41, "Ti": 11.74}, "how_its_cells_were_made": "The learned potential PET-MAD-S 1.6 cooled 6 melts of about 102 atoms (starting temperature 4100 to 4500 K) at 90 to 99 K/ps, with its pressure corrected to DFT's, to 45% of their starting temperature, and then to 300 K in a few ps. VASP, in r²SCAN+rVV10 without spin, then relaxed each glass's atoms and volume at 0 K. Springs kept the hot anions from pairing. So fast a quench leaves more disorder than a real glass has, and the composition may really crystallise or unmix.", "cell": "Number 3 of 6. One cell's values scatter about the glass's.", "atoms_in_the_cell": {"Hf": 11, "La": 14, "O": 67, "Ti": 12}, "structure": {"method": "A learned potential's quench, last relaxed in r²SCAN+rVV10 by our DFT code.", "cubic_cell_side_angstrom": 11.277, "positions_angstrom": {"Hf": [[10.14, 6.46, 7.71], [6.44, 1.69, 6.9], [0.45, 6.52, 4.11], [2.61, 10.17, 7.28], [5.87, 9.76, 7.66], [2.03, 7.22, 9.1], [7.12, 6.0, 7.15], [0.66, 3.85, 2.47], [4.36, 11.02, 10.02], [4.06, 4.8, 8.37], [9.57, 2.47, 0.34]], "La": [[6.12, 2.97, 10.36], [11.16, 7.1, 0.34], [7.53, 10.72, 0.4], [0.16, 10.84, 9.84], [1.48, 3.59, 10.39], [9.48, 2.79, 8.21], [7.82, 11.23, 4.42], [5.92, 7.31, 10.04], [8.43, 7.66, 3.14], [3.82, 1.23, 1.68], [9.29, 3.87, 4.83], [3.84, 5.24, 1.35], [3.81, 7.32, 6.06], [0.72, 0.93, 5.06]], "O": [[4.43, 9.86, 6.17], [2.42, 0.14, 8.94], [8.38, 3.54, 1.8], [10.52, 9.46, 0.33], [0.04, 5.6, 5.92], [10.72, 8.01, 3.35], [5.35, 3.12, 1.46], [6.38, 8.85, 1.71], [2.31, 3.18, 1.4], [2.91, 0.9, 6.54], [6.32, 5.38, 0.05], [7.25, 2.54, 8.43], [1.48, 8.22, 1.76], [6.06, 5.15, 8.61], [0.7, 10.63, 3.01], [4.47, 4.42, 3.67], [6.89, 3.72, 4.28], [1.76, 8.72, 10.43], [7.19, 1.26, 2.57], [2.03, 8.28, 7.36], [5.03, 7.2, 3.86], [4.03, 9.46, 8.68], [2.3, 10.25, 5.03], [4.02, 6.8, 8.85], [6.08, 7.8, 7.3], [2.9, 1.23, 3.81], [5.08, 5.22, 6.06], [9.58, 10.49, 8.55], [8.19, 2.04, 5.96], [11.21, 4.61, 8.4], [3.8, 1.8, 10.05], [5.56, 0.52, 0.19], [11.01, 3.98, 0.75], [7.03, 11.02, 6.66], [5.18, 10.92, 3.64], [5.11, 1.81, 5.23], [11.21, 7.23, 9.18], [4.08, 7.53, 0.4], [3.11, 10.64, 0.31], [7.5, 6.24, 5.08], [6.94, 5.67, 2.5], [10.12, 8.11, 6.56], [1.71, 5.51, 2.84], [6.92, 9.05, 4.32], [2.33, 5.64, 7.53], [2.49, 3.77, 5.54], [10.42, 5.22, 3.24], [8.86, 10.05, 2.53], [3.93, 4.37, 10.27], [2.26, 3.19, 8.19], [8.83, 4.84, 7.0], [8.06, 1.49, 10.83], [3.5, 9.35, 2.63], [8.33, 6.9, 8.47], [11.05, 2.54, 3.63], [11.18, 2.82, 6.44], [4.7, 3.01, 7.41], [1.73, 5.89, 10.74], [0.58, 10.59, 7.29], [8.83, 6.76, 0.82], [5.12, 0.56, 8.19], [8.64, 4.11, 10.6], [9.94, 10.9, 5.43], [10.87, 1.98, 10.04], [6.28, 9.77, 9.74], [10.27, 0.72, 1.17], [2.05, 7.68, 4.52]], "Ti": [[7.97, 5.18, 0.73], [2.85, 8.8, 0.72], [5.46, 9.0, 3.21], [10.19, 9.91, 6.94], [4.23, 3.6, 5.29], [6.08, 5.58, 4.07], [3.97, 0.26, 4.88], [1.02, 4.24, 6.92], [3.39, 1.73, 8.17], [10.52, 10.36, 1.91], [1.89, 9.21, 3.49], [6.79, 2.97, 2.6]]}}, "density": {"method": "The volume that VASP's r²SCAN+rVV10 gave after the learned potential's quench.", "known_error": "It was 4% from the measured density (root mean square) in 45 oxide glasses and dense films.", "g_per_cm3": 6.43}, "thermal_conductivity": {"method": "Calculated by the harmonic theory of Allen and Feldman, in r²SCAN+rVV10 without spin, by our plane-wave PAW DFT code. That relaxed the cell's atoms again at its volume, to 0.003 eV/Å, and found its force constants by perturbation theory, at 500 eV and Γ. They were interpolated to 4×4×4 wavevectors, with the long-ranged forces of the Born charges. A mode's diffusivity sums its couplings to the others by the heat flux, and we gave that sum's delta function a Gaussian's standard deviation of 1 meV, which is four spacings of the lower half of the modes. The modes have Bose–Einstein statistics, and the structure is frozen at every temperature. Anharmonicity, the long free paths of sound waves, any electrons' heat and a film's interfaces are left out.", "known_error": "It usually reads low, and it failed its check on films. For about 55 bulk oxide glasses at room temperature, it gave a median 0.8 of the measured value, and 0.65 to 1.1 for eight in ten. About a quarter of those were measured as diffusivities, which we multiplied by our own heat capacities. For 19 oxide and nitride films the median was 0.8 too, but that range was 0.5 to 1.6, and it predicted the changes between one laboratory's films no better than assuming none. In–Zn and In–Ga–Zn oxides read 0.45 to 0.75, and no oxide of Hf or Zr could be checked. Other temperatures are nearly unchecked, and the cold values can be much lower still, as Si₃N₄'s was at 100 K.", "cautions": ["Some of these results are doubtful; see the notes after them."], "at_300_k_w_per_m_k": 0.779, "along_x_y_and_z_at_300_k_w_per_m_k": [0.752, 0.836, 0.748], "by_temperature_w_per_m_k": {"100 K": 0.398, "150 K": 0.541, "200 K": 0.647, "250 K": 0.724, "300 K": 0.779, "400 K": 0.847, "500 K": 0.885, "600 K": 0.908}, "notes_on_the_results": {"cautions": ["In this cell, some interpolated modes away from Γ are imaginary, and are left out."]}}, "dielectric_response": {"method": "Perturbation theory in r²SCAN+rVV10 by our DFT code, on a shifted 2×2×2 mesh, with the ions' part from the harmonic modes at Γ. One soft mode can dominate that part in a cell.", "known_error": "These weren't themselves checked against measurements. In 356 oxide cells both constants were a median 2% above those of a method in VASP, whose static constant erred by about 25% against measured oxides. That one was 1.6 to 1.8 times too high for five of nine films with much La or Zr, and only 0.4 to 0.6 of the four highest measured constants, those of Nb₂O₅, SrTa₂O₆, LaLuO₃ and a bismuth borate.", "electronic_dielectric_constant": 4.43, "static_dielectric_constant": 22.2, "mean_born_charges_e": {"Hf": 4.79, "La": 4.31, "O": -2.5, "Ti": 4.56}}, "run_times": ["r²SCAN+rVV10 relaxation, perturbation theory with a field and Allen–Feldman sums in our DFT code (104 atoms): 937 s on 16 vCPUs (AMD EPYC)."]}